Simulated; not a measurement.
{"film": "amorphous HfO₂", "guest": "Sr", "charge": "+2", "method": "Plane-wave PAW DFT in our DFT code, at Γ, in fixed periodic cells with one added atom of the guest. Many starts were proposed by a learned potential, and r²SCAN found every structure here, with a cutoff of 330 eV, coarse grids and a held total spin. Energies are single points at those structures, with a free spin and the program's search for lower electronic states, in r²SCAN, r²SCAN+rVV10 and PBEsol at 570 eV, and in HSE06 and DD-PBE0 at 510 eV. (The cutoffs are smooth, and the program's warnings quote their upper ends, 10% higher.) Another method may prefer another site, spin or path than r²SCAN's. DD-PBE0 is PBE0 with 1/ε∞ of exact exchange, here 0.23. A full shell with a wide gap was tested for a magnetic state only in r²SCAN. There is no spin–orbit coupling, and no thermal or zero-point term. A cell's highest filled and lowest empty Kohn–Sham levels are given where they lie at the guest, shifted for its images, which can put them outside the gap.", "cells": "The film is modelled by 6 periodic cells, with no surface, which were chosen from 12 for a low energy and a wide gap. First the learned potential PET-MAD-S 1.6 quenched them from the melt at a median rate of about 70 K/ps, with springs to keep hot anions from pairing. r²SCAN, in an earlier build of our DFT code, then aged each by keeping whichever of over 100 local disturbances lowered it, and r²SCAN+rVV10 relaxed it to zero stress. This record uses 4 of them.", "check_against_measurements": "This film and charge haven't been checked. In the method's main check, which it missed, singly charged ions' barriers in SiO₂ and As₂Se₃ were about a quarter too low. Six looser comparisons were from 56% too low to 31% too high, and four disputed or doubtful measurements were missed by factors of 2 to 9.", "known_errors": "Cells' barriers scatter by a median 21% of their mean. A missed chain leaves a barrier too high, and a missed site too low. Searched twice as hard from another seed, 11 barriers under 2.8 eV moved by a mean of 7% (37% at worst). Higher ones are usually too high: 11 moved by a mean of 12% (39% at worst), mostly downwards. The RPA, at r²SCAN's structures, differed from 113 full shells' barriers by a mean of 4%, and VASP's r²SCAN from 14 barriers by 1%. In cells four times as large, 9 barriers at charge +1 moved by a mean of 1.4%, and 3 other saddles weren't found again. Real films have rarer and deeper traps, and other defects, than a few small cells do.", "film_alone": {"atoms_in_a_cell": {"Hf": 36, "O": 72}, "density_g_per_cm3": 9.71, "r²SCAN_permittivity_at_Γ_as_a_median_of_three_cells": {"static": 19.0, "optical": 4.43}, "gap_at_Γ_eV": {"r²SCAN": 4.46, "r²SCAN+rVV10": 4.43, "PBEsol": 3.91, "HSE06": 5.57, "DD-PBE0": 6.14}}, "definitions": "A cell's barrier is the highest top on the lowest chain of hops found that takes the guest from its lowest site to a site at least 10 Å away, and counts from the lowest site. The search, in r²SCAN, pulled the guest from the low sites in many directions, ran elastic bands between some of them, converged the saddles that mattered, and relaxed to both sides of each. The other methods were run only at the first site and r²SCAN's one or two highest tops, so they can miss their own highest. It's that atom's own barrier, with no field and no other defect. The charge is the whole cell's, and the barrier has no correction for its images. The film's strain energy is that of its atoms as they stand, with the guest taken away, over the untouched film. Its lasting change compares the last site with the first, each emptied and relaxed. Two of the film's atoms count as bonded up to 0.33 Å over their covalent radii's sum, unless both are Si, Ge, B or P and they share two or more N, O or C neighbours. A bond is listed as broken or made only if their distance also changes by over 0.5 Å, and a metal's contacts with metals, Si or Ge aren't listed.", "this_charge's_mean_energy_over_the_stablest_at_mid-gap_eV": {"r²SCAN": 0.0, "HSE06": 0.0}, "methods_spread_percent_of_r²SCAN's": 8, "methods_agree_on_the_cells'_order": true, "by_cell": {"cell 1": {"search": "7 paths that a learned potential proposed, 253 pulls and 16 bands met 86 sites and 30 converged saddles, in 10,335 force calls, of which the last 4,813 gained little or nothing.", "r²SCAN": {"lowest_site": {"film's_bonds_changed": {"broken": {"Hf–O": 6}, "made": {"Hf–O": 8}}, "neighbours_Å": "O 2.43, O 2.45, O 2.48, O 2.54, O 2.58, O 2.61, O 2.92, O 3.02, O 3.15", "guest's_Bader_charge_e": 1.58, "cell's_moment_μB": 0, "film's_strain_energy_eV": 1.97, "atoms_within_3.6_Å_of_the_guest_xyz": "O -1.18 -1.83 1.08; O 1.79 -0.90 1.41; O 0.99 -0.80 -2.13; O 1.06 1.80 1.46; O 0.30 1.95 -1.67; O -2.50 0.73 -0.17; O -1.34 -2.02 -1.62; O 2.97 0.30 -0.46; Hf -1.75 2.12 -1.36; Hf 0.38 -1.82 2.54; O -0.96 2.98 0.35; O -1.98 0.11 -2.67; O -1.87 1.27 2.58; Hf 1.09 3.26 -0.21; Hf 2.75 -1.63 -1.29; Hf -0.90 -3.43 -0.22; Hf 1.65 1.00 -3.00; Hf 3.05 1.07 1.56"}, "highest_top": {"distance_from_the_lowest_site_Å": 4.9, "film's_bonds_changed_since_then": {"broken": {"Hf–O": 13}, "made": {"Hf–O": 12}}, "neighbours_Å": "O 2.12, O 2.31, O 2.36, O 2.39, O 2.44, O 2.91", "guest's_Bader_charge_e": 1.55, "cell's_moment_μB": 0, "film's_strain_energy_eV": 6.95, "atoms_within_3.6_Å_of_the_guest_xyz": "O 0.78 1.51 -1.27; O 0.07 -2.23 -0.59; O -2.09 -0.41 -1.01; O -1.39 0.37 1.90; O 1.58 -0.47 1.80; O 1.13 2.29 1.41; Hf -2.97 -0.34 0.87; Hf 0.07 0.03 3.19; O 1.12 -0.04 -3.03; O 3.18 0.56 0.23; Hf 2.92 -1.38 0.29; O -2.22 -2.33 0.70; O -0.50 -2.00 2.66; Hf -0.16 -3.26 1.13; Hf -0.09 1.72 -3.04; Hf 1.96 2.88 -0.61; Hf -1.81 -2.71 -1.41"}, "hops": [{"top_eV": 4.38, "neighbours_at_the_top_Å": "O 2.14, O 2.22, O 2.35, O 2.58, O 2.67, O 2.76", "next_site_eV": 2.91, "neighbours_there_Å": "O 2.24, O 2.29, O 2.37, O 2.42, O 2.48, O 2.57, O 2.77", "guest_moves_Å": 3.7, "film's_largest_move_Å": 3.0, "lesser_sites_passed": 3}, {"top_eV": 4.43, "neighbours_at_the_top_Å": "O 2.12, O 2.31, O 2.36, O 2.39, O 2.44, O 2.91", "next_site_eV": 1.22, "neighbours_there_Å": "O 2.33, O 2.37, O 2.38, O 2.47, O 2.55, O 2.56, O 2.64, O 2.92", "guest_moves_Å": 3.4, "film's_largest_move_Å": 3.0, "lesser_sites_passed": 2}, {"top_eV": 1.49, "neighbours_at_the_top_Å": "O 2.27, O 2.35, O 2.37, O 2.47, O 2.54, O 2.61, O 2.64, O 2.92", "next_site_eV": 0.95, "neighbours_there_Å": "O 2.26, O 2.34, O 2.45, O 2.46, O 2.48, O 2.51, O 2.71, O 2.88, O 3.17", "guest_moves_Å": 0.5, "film's_largest_move_Å": 1.5}, {"top_eV": 3.87, "neighbours_at_the_top_Å": "O 2.19, O 2.19, O 2.27, O 2.31, O 2.64, Hf 2.69, O 2.86, O 2.92", "next_site_eV": 2.41, "neighbours_there_Å": "O 2.32, O 2.33, O 2.36, O 2.38, O 2.43, O 2.62, O 2.78, O 3.19", "guest_moves_Å": 3.7, "film's_largest_move_Å": 1.3, "lesser_sites_passed": 1}, {"top_eV": 3.03, "neighbours_at_the_top_Å": "O 2.26, O 2.40, O 2.40, O 2.41, O 2.43, O 2.54, O 2.98, O 3.06", "next_site_eV": 2.32, "neighbours_there_Å": "O 2.29, O 2.38, O 2.48, O 2.56, O 2.57, O 2.63, O 2.64", "guest_moves_Å": 1.0, "film's_largest_move_Å": 1.8, "lesser_sites_passed": 2}, {"top_eV": 3.29, "neighbours_at_the_top_Å": "O 2.21, O 2.34, O 2.42, O 2.44, O 2.93, O 3.01, O 3.15", "next_site_eV": 3.08, "neighbours_there_Å": "O 2.22, O 2.33, O 2.50, O 2.52, O 2.58, O 2.69, O 2.77, O 2.91", "guest_moves_Å": 2.2, "film's_largest_move_Å": 0.6}], "film's_bonds_changed_at_the_end": {"broken": {"Hf–O": 13}, "made": {"Hf–O": 13}}, "lasting_change_in_the_film_eV": 3.72}}, "cell 2": {"search": "9 paths that a learned potential proposed, 678 pulls and 43 bands met 387 sites and 108 converged saddles, in 41,836 force calls, of which the last 4,783 gained little or nothing. It had gone on from a lower site that was found after it first ended.", "r²SCAN": {"lowest_site": {"film's_bonds_changed": {"broken": {"Hf–O": 21}, "made": {"Hf–O": 27}}, "neighbours_Å": "O 2.33, O 2.35, O 2.39, O 2.60, O 2.66, O 2.67, O 2.79", "guest's_Bader_charge_e": 1.61, "cell's_moment_μB": 0, "film's_strain_energy_eV": 0.41, "atoms_within_3.6_Å_of_the_guest_xyz": "O 0.16 -2.03 1.15; O -1.94 0.51 -1.23; O 0.96 1.62 1.47; O -0.25 -2.02 -1.62; O 2.41 -1.10 0.10; O 1.76 0.43 -1.96; O -0.83 0.33 2.64; O -2.48 1.70 1.26; Hf 0.90 -1.07 -3.04; Hf 2.05 -1.58 2.13; Hf -0.63 2.46 2.21; Hf -1.99 2.53 -1.07; O -3.21 -1.10 0.91; O -0.77 3.45 0.36; Hf 0.81 -3.45 -0.44; Hf 3.50 0.60 -0.36"}, "highest_top": {"distance_from_the_lowest_site_Å": 9.7, "film's_bonds_changed_since_then": {"broken": {"Hf–O": 32}, "made": {"Hf–O": 23}}, "neighbours_Å": "O 2.28, O 2.31, O 2.32, O 2.48, O 2.71, O 2.81, O 2.90, O 2.99", "guest's_Bader_charge_e": 1.58, "cell's_moment_μB": 0, "film's_strain_energy_eV": 5.08, "atoms_within_3.6_Å_of_the_guest_xyz": "O -1.36 -1.32 -1.27; O -0.32 2.25 -0.42; O 1.27 1.05 1.63; O 2.18 -1.12 0.35; O -1.78 -1.03 1.76; O -2.61 1.01 -0.21; O 2.12 1.44 -1.36; O -0.17 0.84 -2.86; Hf -2.10 0.39 -2.25; Hf 2.96 0.99 0.37; O 1.28 -1.52 -2.55; Hf 1.25 -2.58 1.50; Hf 0.72 3.05 1.29; O -0.51 -3.36 0.79; Hf -2.28 -2.66 -0.05; O 0.92 -1.38 3.11; O -1.30 2.83 1.80"}, "hops": [{"top_eV": 4.69, "neighbours_at_the_top_Å": "O 2.25, O 2.33, O 2.38, O 2.44, O 2.55, O 2.81, O 2.88, O 2.90", "next_site_eV": 1.01, "neighbours_there_Å": "O 2.29, O 2.37, O 2.49, O 2.52, O 2.53, O 2.56, O 2.60", "guest_moves_Å": 8.1, "film's_largest_move_Å": 3.3, "lesser_sites_passed": 4}, {"top_eV": 2.3, "neighbours_at_the_top_Å": "O 2.28, O 2.31, O 2.38, O 2.43, O 2.54, O 2.58, O 2.68, O 2.84, O 3.03", "next_site_eV": 1.85, "neighbours_there_Å": "O 2.27, O 2.35, O 2.40, O 2.42, O 2.58, O 2.62, O 2.63, O 2.64, O 3.07", "guest_moves_Å": 0.3, "film's_largest_move_Å": 1.7, "lesser_sites_passed": 1}, {"top_eV": 3.09, "neighbours_at_the_top_Å": "O 2.27, O 2.37, O 2.41, O 2.44, O 2.46, O 2.55, O 2.59, O 2.71, O 3.12", "next_site_eV": 2.63, "neighbours_there_Å": "O 2.29, O 2.38, O 2.45, O 2.49, O 2.51, O 2.54, O 2.55, O 2.95, O 3.07, O 3.11", "guest_moves_Å": 0.4, "film's_largest_move_Å": 1.3, "lesser_sites_passed": 3}, {"top_eV": 3.42, "neighbours_at_the_top_Å": "O 2.34, O 2.34, O 2.43, O 2.43, O 2.55, O 2.57, O 2.64, O 2.94, O 3.06", "next_site_eV": 3.15, "neighbours_there_Å": "O 2.34, O 2.36, O 2.37, O 2.46, O 2.58, O 2.65, O 2.74, O 2.86, O 2.90", "guest_moves_Å": 0.3, "film's_largest_move_Å": 1.7, "lesser_sites_passed": 2}, {"top_eV": 5.12, "neighbours_at_the_top_Å": "O 2.35, O 2.41, O 2.42, O 2.46, O 2.49, O 2.53, O 2.62, O 2.63", "next_site_eV": 4.48, "neighbours_there_Å": "O 2.27, O 2.33, O 2.41, O 2.44, O 2.52, O 2.60, O 2.60, O 2.78, O 3.14", "guest_moves_Å": 0.5, "film's_largest_move_Å": 1.5, "lesser_sites_passed": 1}, {"neighbours_at_the_top_Å": "O 2.28, O 2.31, O 2.32, O 2.48, O 2.71, O 2.81, O 2.90, O 2.99", "next_site_eV": 4.88, "neighbours_there_Å": "O 2.29, O 2.35, O 2.43, O 2.45, O 2.46, O 2.46, O 2.50", "guest_moves_Å": 2.6, "film's_largest_move_Å": 1.3, "lesser_sites_passed": 2}], "film's_bonds_changed_at_the_end": {"broken": {"Hf–O": 31}, "made": {"Hf–O": 24}}, "lasting_change_in_the_film_eV": 2.69}}, "cell 3": {"search": "4 paths that a learned potential proposed, 205 pulls and 9 bands met 67 sites and 25 converged saddles, in 8,631 force calls, of which the last 4,826 gained little or nothing.", "r²SCAN": {"lowest_site": {"film's_bonds_changed": "none", "neighbours_Å": "O 2.40, O 2.47, O 2.53, O 2.60, O 2.67, O 2.74, O 2.76, O 3.07", "guest's_Bader_charge_e": 1.62, "cell's_moment_μB": 0, "film's_strain_energy_eV": 1.55, "atoms_within_3.6_Å_of_the_guest_xyz": "O 0.73 -2.23 0.51; O -1.78 -1.22 1.18; O 0.64 0.76 -2.33; O -1.83 -0.64 -1.72; O 1.13 0.67 2.32; O -1.37 1.22 2.04; O 0.42 2.71 0.34; O 2.51 1.70 -0.53; Hf 0.95 2.58 -1.70; Hf -0.06 -2.27 2.52; Hf 2.26 2.12 1.46; O -1.16 2.62 -2.08; Hf -2.76 1.30 -1.83; Hf -3.12 -1.76 -0.22"}, "highest_top": {"distance_from_the_lowest_site_Å": 3.1, "film's_bonds_changed_since_then": {"broken": {"Hf–O": 7}, "made": {"Hf–O": 4}}, "neighbours_Å": "O 2.32, O 2.36, O 2.38, O 2.39, O 2.41, O 2.44", "guest's_Bader_charge_e": 1.54, "cell's_moment_μB": 0, "film's_strain_energy_eV": 4.69, "atoms_within_3.6_Å_of_the_guest_xyz": "O 0.72 -2.11 -0.64; O -1.51 -1.15 1.41; O -2.23 0.70 -0.49; O 2.09 1.02 0.52; O 0.47 1.39 -1.91; O -0.46 1.90 1.46; Hf 2.46 0.50 -1.43; Hf -2.35 1.04 1.49; Hf -0.98 -2.87 0.26; O -2.11 -2.14 -1.35; Hf 1.49 2.51 1.68"}, "hops": [{"top_eV": 4.84, "neighbours_at_the_top_Å": "O 2.32, O 2.36, O 2.38, O 2.39, O 2.41, O 2.44", "next_site_eV": 1.71, "neighbours_there_Å": "O 2.34, O 2.35, O 2.35, O 2.49, O 2.66, O 2.73, O 2.73, O 2.76", "guest_moves_Å": 6.2, "film's_largest_move_Å": 0.8, "lesser_sites_passed": 7}, {"top_eV": 3.25, "neighbours_at_the_top_Å": "O 2.35, O 2.40, O 2.42, O 2.47, O 2.53, O 2.54, O 2.84, O 2.99", "next_site_eV": 1.65, "neighbours_there_Å": "O 2.32, O 2.33, O 2.43, O 2.43, O 2.48, O 2.56, O 3.03, O 3.13", "guest_moves_Å": 0.2, "film's_largest_move_Å": 1.8}, {"top_eV": 4.03, "neighbours_at_the_top_Å": "O 2.16, O 2.24, O 2.46, O 2.54, O 2.56", "next_site_eV": 2.5, "neighbours_there_Å": "O 2.26, O 2.45, O 2.54, O 2.58, O 2.60, O 2.62, O 2.67, O 2.86, O 2.90, Hf 2.93", "guest_moves_Å": 4.5, "film's_largest_move_Å": 1.7, "lesser_sites_passed": 1}, {"top_eV": 3.37, "neighbours_at_the_top_Å": "O 2.37, O 2.41, O 2.51, O 2.57, O 2.61, O 2.66, O 2.67, O 2.81, O 2.93", "next_site_eV": 0.99, "neighbours_there_Å": "O 2.36, O 2.58, O 2.60, O 2.60, O 2.68, O 2.73, O 2.82, O 2.85, O 2.85", "guest_moves_Å": 0.5, "film's_largest_move_Å": 1.9, "lesser_sites_passed": 1}, {"top_eV": 3.9, "neighbours_at_the_top_Å": "O 2.09, O 2.34, O 2.44, O 2.56, O 2.72, O 2.87, Hf 2.89", "next_site_eV": 2.87, "neighbours_there_Å": "O 2.19, O 2.32, O 2.39, O 2.50, O 2.60, O 2.65, O 2.66, O 2.92", "guest_moves_Å": 3.3, "film's_largest_move_Å": 1.2}, {"top_eV": 4.27, "neighbours_at_the_top_Å": "O 2.27, O 2.28, O 2.29, O 2.65, O 2.66, O 2.71, O 2.79, O 2.95", "next_site_eV": 2.59, "neighbours_there_Å": "O 2.24, O 2.33, O 2.58, O 2.62, O 2.62, O 2.69, O 2.71, O 2.82, O 3.11", "guest_moves_Å": 4.3, "film's_largest_move_Å": 2.4, "lesser_sites_passed": 4}], "film's_bonds_changed_at_the_end": {"broken": {"Hf–O": 8}, "made": {"Hf–O": 8}}, "lasting_change_in_the_film_eV": 3.12}}, "cell 4": {"search": "14 paths that a learned potential proposed, 423 pulls and 20 bands met 263 sites and 48 converged saddles, in 24,848 force calls, of which the last 5,211 gained little or nothing. It had gone on from a lower site that was found after it first ended.", "r²SCAN": {"lowest_site": {"film's_bonds_changed": {"broken": {"Hf–O": 15}, "made": {"Hf–O": 16}}, "neighbours_Å": "O 2.35, O 2.36, O 2.49, O 2.60, O 2.62, O 2.79, O 2.90", "guest's_Bader_charge_e": 1.63, "cell's_moment_μB": 0, "film's_strain_energy_eV": 1.28, "atoms_within_3.6_Å_of_the_guest_xyz": "O -1.19 1.78 -0.97; O 1.97 -0.24 -1.28; O -0.99 -1.94 -1.21; O 1.40 2.19 0.03; O -0.75 -2.09 1.39; O 1.78 -1.08 1.85; O -1.20 0.30 2.62; Hf 1.06 -2.94 1.12; Hf -0.30 3.42 -0.23; Hf 1.03 0.14 3.36; Hf -2.30 -2.74 0.10; Hf 2.93 1.61 -1.32"}, "highest_top": {"distance_from_the_lowest_site_Å": 4.1, "film's_bonds_changed_since_then": {"broken": {"Hf–O": 18}, "made": {"Hf–O": 21}}, "neighbours_Å": "O 2.23, O 2.48, O 2.49, O 2.52, O 2.59, O 2.82, O 2.84, O 2.86", "guest's_Bader_charge_e": 1.57, "cell's_moment_μB": 0, "film's_strain_energy_eV": 7.65, "atoms_within_3.6_Å_of_the_guest_xyz": "O -0.57 2.10 0.44; O 1.71 0.64 1.68; O -0.46 0.26 -2.43; O -2.34 -0.75 0.59; O 2.15 0.97 -1.07; O 0.60 -1.89 2.00; O -0.82 0.64 2.65; O -0.16 -2.85 -0.15; Hf -2.42 1.19 1.38; Hf 0.73 2.03 -2.26; Hf -1.53 -2.45 1.32; O -2.83 1.46 -0.79"}, "hops": [{"top_eV": 6.2, "top_is": "the highest point of a pull or a band, as no saddle converged", "neighbours_at_the_top_Å": "O 2.12, O 2.29, O 2.33, O 2.53, O 2.54, O 2.62, Hf 2.66, O 2.71, O 2.74", "next_site_eV": 3.39, "neighbours_there_Å": "O 2.40, O 2.46, O 2.50, O 2.53, O 2.60, O 2.67, O 2.69, O 2.81, O 3.13", "guest_moves_Å": 4.0, "film's_largest_move_Å": 1.7, "lesser_sites_passed": 1}, {"top_is": "the highest point of a pull or a band, as no saddle converged", "neighbours_at_the_top_Å": "O 2.23, O 2.48, O 2.49, O 2.52, O 2.59, O 2.82, O 2.84, O 2.86", "next_site_eV": 1.5, "neighbours_there_Å": "O 2.38, O 2.50, O 2.52, O 2.60, O 2.62, O 2.67, O 2.69, O 2.73, O 2.96", "guest_moves_Å": 0.1, "film's_largest_move_Å": 2.9, "lesser_sites_passed": 1}, {"top_is": "the highest point of a pull or a band, as no saddle converged", "neighbours_at_the_top_Å": "O 2.12, O 2.13, O 2.29, O 2.64, O 3.04, O 3.06", "next_site_eV": 3.08, "neighbours_there_Å": "O 2.32, O 2.45, O 2.48, O 2.49, O 2.59, O 2.73, O 2.79, O 2.90", "guest_moves_Å": 0.4, "film's_largest_move_Å": 2.1, "lesser_sites_passed": 1}, {"top_eV": 4.38, "neighbours_at_the_top_Å": "O 2.25, O 2.34, O 2.40, O 2.57, O 2.72, O 2.83, O 2.96, O 3.20", "next_site_eV": 2.19, "neighbours_there_Å": "O 2.31, O 2.44, O 2.46, O 2.46, O 2.61, O 2.95, O 3.09", "guest_moves_Å": 2.9, "film's_largest_move_Å": 1.9, "lesser_sites_passed": 2}, {"top_eV": 7.01, "neighbours_at_the_top_Å": "O 2.35, O 2.35, O 2.41, O 2.47, O 2.58, O 2.81, Hf 2.97, O 3.12", "next_site_eV": 5.38, "neighbours_there_Å": "O 2.26, O 2.50, O 2.50, O 2.53, O 2.54, O 2.65, O 2.68, O 2.94, Hf 3.02", "guest_moves_Å": 4.6, "film's_largest_move_Å": 1.6}, {"top_eV": 6.91, "top_is": "the highest point of a pull or a band, as no saddle converged", "neighbours_at_the_top_Å": "O 2.20, O 2.24, O 2.35, O 2.39, O 2.47, O 2.75", "next_site_eV": 3.81, "neighbours_there_Å": "O 2.30, O 2.38, O 2.39, O 2.42, O 2.74, O 2.84", "guest_moves_Å": 3.4, "film's_largest_move_Å": 1.8, "lesser_sites_passed": 1}], "film's_bonds_changed_at_the_end": {"broken": {"Hf–O": 48}, "made": {"Hf–O": 51}}, "lasting_change_in_the_film_eV": 2.98}}}, "doubts": ["Some of these results are doubtful; see the notes after them."], "notes_on_the_results": {"doubts": ["In cell 1 the guest leaves the film damaged, so a lower way probably exists, which may be a collective one.", "In cell 2 the guest leaves the film damaged, so a lower way probably exists, which may be a collective one.", "In cell 3 the guest leaves the film damaged, so a lower way probably exists, which may be a collective one.", "The highest top in cell 4 is the highest point of a pull or a band, as no saddle converged, so it's rough, and more often too high than too low.", "In cell 4 the guest leaves the film damaged, so a lower way probably exists, which may be a collective one.", "In the single step over the highest top in cell 4, one of the film's atoms moves 2.6 Å, and the guest only 0.2 Å. That may be what frees the guest, or a lower chain may avoid it."]}, "run_times": ["further relaxations at one charge, in r²SCAN at the searches' cutoff, in our DFT code (109 atoms): 49 s on one H200.", "a stretch of the search for hops, in r²SCAN at the searches' cutoff, in our DFT code, 2 runs (109 atoms): 408 to 754 s each on one H200.", "searches for saddles and their ends with a learned potential, and not DFT, 12 runs (109 atoms): 502 to 1,109 s each on one shared H100.", "saddles from proposed paths, in r²SCAN at the searches' cutoff, in our DFT code (109 atoms): 114 s on one H200.", "single points in r²SCAN, with the search for lower states, in our DFT code, 18 runs (108 to 109 atoms): 153 to 924 s each on 8 vCPUs (AMD EPYC 9755).", "single points in r²SCAN, then r²SCAN+rVV10, then PBEsol, with the search for lower states, in our DFT code, 10 runs (109 atoms): 175 to 352 s each on 8 vCPUs (AMD EPYC 9755).", "single points in HSE06, then DD-PBE0, with the search for lower states, in our DFT code, 10 runs (109 atoms): 17 to 27 s each on one H100.", "relaxations of the film with the guest taken out, in r²SCAN at the searches' cutoff, in our DFT code, 6 runs (108 atoms): 477 to 895 s each on 4 vCPUs (AMD EPYC 9755).", "further relaxations at one charge, in r²SCAN at the searches' cutoff, in our DFT code, 3 runs (109 atoms): 46 to 77 s each on one H100.", "a stretch of the search for hops, in r²SCAN at the searches' cutoff, in our DFT code, 12 runs (109 atoms): 385 to 1,797 s each on one H100.", "saddles from proposed paths, in r²SCAN at the searches' cutoff, in our DFT code, 5 runs (109 atoms): 108 to 173 s each on one H100.", "bands that could complete a lower chain, in r²SCAN at the searches' cutoff, in our DFT code, 3 runs (109 atoms): 15 to 46 s each on one H100."]}